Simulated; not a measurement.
{"formula": "Hf3Co4As4", "space_group": "Pm", "property": "Bader charges", "method": {"name": "r²SCAN, with Bader's analysis of the density", "program": "our DFT code", "known_error": "In our tests on over 100 crystals, our DFT code's and VASP's mean charges of an element differed by 0.01 e in the median, and by about 0.3 e at most, in perchlorates, where our DFT code's match a calculation with all the electrons."}, "notes": ["Sites are numbered by element in the order of the structure's list, and are given only where an element's atoms differ by 0.05 e or more.", "A Bader charge is not an oxidation state: in a salt it's usually smaller, and in an alloy it also counts how the atoms share the space.", "Our own script averages the atoms' charges, and gives any maximum of the density on a bond between two like atoms of a non-metal or metalloid to those atoms.", "Electrons between the atoms, as in an electride, count as an atom's unless the density has a maximum there.", "The values leave out spin–orbit coupling.", "The remaining notes are on the crystal's structure and ground state.", "r²SCAN puts the magnetic metals Cr, Fe and Co too low in energy beside many of their compounds, so one that has been made can seem unstable, most of all where that element is among its competing phases.", "r²SCAN can give a metal moments that are too large, or that the real one lacks, and can choose the wrong order."], "caution": "The crystal's structure or ground state is in some doubt; see the notes after the results.", "structure": {"cell": {"a": 6.294, "b": 3.854, "c": 7.087, "beta": 91.08}, "sites": [["Hf", "1a", 0, 0, 0], ["Hf", "1a", 0.4902, 0, 0.8571], ["Hf", "1b", 0.5254, 0.5, 0.4765], ["Co", "1a", 0.3903, 0, 0.2302], ["Co", "1a", 0.8578, 0, 0.6239], ["Co", "1b", 0.1766, 0.5, 0.7317], ["Co", "1b", 0.6652, 0.5, 0.1118], ["As", "1a", 0.2207, 0, 0.5352], ["As", "1a", 0.765, 0, 0.3021], ["As", "1b", 0.2859, 0.5, 0.0725], ["As", "1b", 0.7924, 0.5, 0.7933]], "relaxed_in": "r²SCAN", "starting_structure": "a calculated one from the Open Quantum Materials Database"}, "values": {"mean_charges_e": {"Hf": 1.64, "Co": -0.23, "As": -1.0}, "charges_of_unlike_sites_e": {"Hf1": 1.64, "Hf2": 1.6, "Hf3": 1.68, "Co1": -0.27, "Co2": -0.15, "Co3": -0.25, "Co4": -0.24, "As1": -0.89, "As2": -0.86, "As3": -1.04, "As4": -1.22}, "mean_basin_volumes_Å3": {"Hf": 13.4, "Co": 13.0, "As": 19.9}}, "ground_state": {"method": "r²SCAN", "program": "our DFT code", "energy_above_hull_meV_per_atom": 78, "magnetic_order": "ferromagnetic", "kind_of_order_is_decided_in_this_method": false}, "notes_on_the_results": {"notes": ["The remaining notes are on the crystal's structure and ground state.", "The magnetic order is undecided, since the lowest states are too close to rank with confidence."]}, "run_times": {"this_property": ["Our DFT code, r²SCAN single point with Bader charges (11 atoms, 512 k-points, spin-polarised): 3.4 min on 16 vCPUs (Intel Xeon)."]}}